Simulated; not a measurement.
{"material": "amorphous Y₂O₃", "defect": "Pd in place of Y", "method": "These results are calculated by density functional theory, in the hybrid HSE06 unless a key names another functional. The film is modelled by 6 periodic cells, with no surface, which were chosen from 12 for a low energy and a wide gap. First the learned potential PET-MAD-S 1.6 quenched them from the melt at about 600 K/ps, with springs to keep hot anions from pairing. r²SCAN then aged each by keeping whichever of over 100 local disturbances lowered it, and r²SCAN+rVV10 relaxed it to zero stress. Plain r²SCAN then relaxed its atoms once more. Each site is a random Y atom of a cell. The film only relaxes about the defect, and isn't melted or annealed with it, so an impurity that was there during growth may be bonded otherwise. Our plane-wave PAW DFT code relaxed each charge at fixed volume and spin, first in r²SCAN (500 eV) from distorted starts and from the neighbouring charges' structures, and then in HSE06 (450 eV) from the best of those, at the k-point (¼, ¼, ¼), with Γ too for the band edges. Spin–orbit coupling and zero-point motion are left out. Charged cells have Kumagai and Oba's correction, and vertical levels that of Gake et al., both in our own code, with the film's dielectric constants from perturbation theory in r²SCAN, at Γ in one to three of its cells.", "known_error": "In our tests, mostly on vacancies, H and main-group guests in oxides and nitrides, a site's thermodynamic level in HSE06 moved by 0.05 eV in VASP at the same structures (root mean square), by 0.2 in a cell four times as large, and by 0.2 with 60% more starts, which moved a mean of six sites by 0.1. Most hardly moved, and a few by 1 eV or more. Those starts moved HSE06's vertical levels by 0.4 eV, and formation energies in both HSE06 and r²SCAN by 0.2, apart from two sites in Si₃N₄. Where we compared them, HSE06's gaps of such cells lay from about 1.5 eV under measured ones (SiO₂ and AlN) to about 1 over (Nb₂O₅), so whether a level near an edge is in a real film's gap isn't settled.", "check_against_measurements": "In HSE06, eleven vertical levels in amorphous oxides were 0.9 eV from measured absorption, photoemission and detrapping energies (root mean square), which misses our bar of 0.6, though an absorption also has the attraction that these leave out. The error in a change was 1.2 eV, against 2.1 for predicting none. HSE06's thermodynamic levels in two silicate glasses failed against redox potentials in melts: under 80% of pairs were in order, and changes were worse than predicting none. A melt compensates each charge and these cells don't, and the errors follow the defect's charge, by about 1 eV for each unit.", "definitions": "A level is the Fermi level at which two relaxed charges are equal in energy, whatever barrier lies between them. A vertical level keeps the atoms of its first charge, and has no attraction between electron and hole. Each method's edges are its own highest filled and lowest empty levels of the same cell with nothing added. They can be tail states, and they and the film's own traps can lie on the miscoordinated atoms that a fast quench leaves. U is the level at which a charge gains an electron less that at which it loses one. It is given only at sites where every carrier is on or beside the defect, and the spin on the Pd changes in both steps with no bond between anions made or broken, so its mean needn't be the difference of the mean levels. A carrier counts as spread if under about half of it lies in a sphere of 15 atoms' volume. So small a cell can't hold a shallow, hydrogen-like state. A state with no unpaired electron is spin-restricted. Each method has its own state of each charge, which is the lowest that it found, except that one with a spread carrier has to be 0.7 eV lower to count, and one with a carrier trapped elsewhere 0.5 eV. Charges that weren't tried can be lower, as the film itself can trap further carriers. A bond is any contact within 0.45 Å of the covalent radii's sum that no third atom bridges at over 80°. Formation energies have the Fermi level at the method's own valence edge, and exchange atoms with fcc Pd and hcp Y. They leave out what the glass itself gained, where undoing the defect shows a gain. If the Pd held all the change, its formal valence would be the charge plus 3.", "charges_tried": ["+1", "0", "−1", "−2", "−3"], "sites": 6, "levels": [{"charges": "+1/0", "above_valence_edge_in_hse06_ev": {"mean": 1.6, "standard_deviation": 0.43, "sites": 6}, "below_conduction_edge_in_hse06_ev": {"mean": 3.59, "standard_deviation": 0.47, "sites": 6}, "above_valence_edge_by_site_in_hse06_ev": [1.98, 1.24, 1.45, 1.21, 2.27, 1.47], "above_valence_edge_in_r2scan_ev": {"mean": 0.94, "standard_deviation": 0.54, "sites": 6}}, {"charges": "0/−1", "above_valence_edge_in_hse06_ev": {"mean": 1.65, "standard_deviation": 0.6, "sites": 6}, "below_conduction_edge_in_hse06_ev": {"mean": 3.55, "standard_deviation": 0.61, "sites": 6}, "above_valence_edge_by_site_in_hse06_ev": [2.28, 1.85, 1.07, 1.2, 2.36, 1.1], "above_valence_edge_in_r2scan_ev": {"mean": 1.09, "standard_deviation": 0.62, "sites": 6}}, {"charges": "−1/−2", "above_valence_edge_in_hse06_ev": {"mean": 3.26, "standard_deviation": 0.24, "sites": 6}, "below_conduction_edge_in_hse06_ev": {"mean": 1.94, "standard_deviation": 0.15, "sites": 6}, "above_valence_edge_by_site_in_hse06_ev": [3.49, 3.4, 3.54, 3.12, 3.08, 2.95], "above_valence_edge_in_r2scan_ev": {"mean": 2.57, "standard_deviation": 0.25, "sites": 6}}, {"charges": "−2/−3", "above_valence_edge_in_hse06_ev": {"mean": 3.32, "standard_deviation": 0.37, "sites": 6}, "below_conduction_edge_in_hse06_ev": {"mean": 1.87, "standard_deviation": 0.32, "sites": 6}, "above_valence_edge_by_site_in_hse06_ev": [3.46, 3.28, 3.8, 3.33, 3.38, 2.67], "above_valence_edge_in_r2scan_ev": {"mean": 2.5, "standard_deviation": 0.39, "sites": 6}}, {"charges": "+1/−1", "above_valence_edge_in_hse06_ev": {"mean": 1.62, "standard_deviation": 0.48, "sites": 6}, "below_conduction_edge_in_hse06_ev": {"mean": 3.57, "standard_deviation": 0.51, "sites": 6}, "above_valence_edge_by_site_in_hse06_ev": [2.13, 1.54, 1.26, 1.2, 2.32, 1.29], "above_valence_edge_in_r2scan_ev": {"mean": 1.02, "standard_deviation": 0.56, "sites": 6}}, {"charges": "−1/−3", "above_valence_edge_in_hse06_ev": {"mean": 3.29, "standard_deviation": 0.29, "sites": 6}, "below_conduction_edge_in_hse06_ev": {"mean": 1.9, "standard_deviation": 0.22, "sites": 6}, "above_valence_edge_by_site_in_hse06_ev": [3.48, 3.34, 3.67, 3.22, 3.23, 2.81], "above_valence_edge_in_r2scan_ev": {"mean": 2.54, "standard_deviation": 0.3, "sites": 6}}], "vertical_levels": [{"from_charge": "+1", "to_charge": "0", "above_valence_edge_in_hse06_ev": {"mean": 3.67, "standard_deviation": 0.52, "sites": 6}, "below_conduction_edge_in_hse06_ev": {"mean": 1.53, "standard_deviation": 0.49, "sites": 6}, "above_valence_edge_by_site_in_hse06_ev": [3.8, 3.17, 4.61, 3.38, 3.76, 3.3]}, {"from_charge": "0", "to_charge": "+1", "above_valence_edge_in_hse06_ev": {"mean": 0.38, "standard_deviation": 0.45, "sites": 3}, "below_conduction_edge_in_hse06_ev": {"mean": 4.83, "standard_deviation": 0.58, "sites": 3}, "above_valence_edge_by_site_in_hse06_ev": [0.39, -0.07, null, null, 0.83, null], "notes_on_hse06": ["At 1 of the 6 sites it lies within the valence band.", "At 3 of the 6 sites there is no value, as a carrier lay away from the defect, the orbital nearest the gap wasn't the defect's, the changed state wasn't found on it, or a calculation failed. The mean leaves such sites out."]}, {"from_charge": "0", "to_charge": "−1", "above_valence_edge_in_hse06_ev": {"mean": 2.98, "standard_deviation": 0.83, "sites": 6}, "below_conduction_edge_in_hse06_ev": {"mean": 2.22, "standard_deviation": 0.86, "sites": 6}, "above_valence_edge_by_site_in_hse06_ev": [3.75, 3.14, 2.12, 2.36, 4.15, 2.36]}, {"from_charge": "−1", "to_charge": "0", "above_valence_edge_in_hse06_ev": {"mean": 0.4, "standard_deviation": 0.36, "sites": 6}, "below_conduction_edge_in_hse06_ev": {"mean": 4.8, "standard_deviation": 0.31, "sites": 6}, "above_valence_edge_by_site_in_hse06_ev": [0.95, 0.65, 0.18, 0.1, 0.48, 0.03]}, {"from_charge": "−1", "to_charge": "−2", "above_valence_edge_in_hse06_ev": {"mean": 4.92, "standard_deviation": 0.17, "sites": 6}, "below_conduction_edge_in_hse06_ev": {"mean": 0.27, "standard_deviation": 0.17, "sites": 6}, "above_valence_edge_by_site_in_hse06_ev": [5.01, 4.99, 5.07, 4.82, 5.02, 4.63], "notes_on_hse06": ["At 1 of the 6 sites it lies within the conduction band."]}, {"from_charge": "−2", "to_charge": "−1", "above_valence_edge_in_hse06_ev": {"mean": 1.63, "standard_deviation": 0.31, "sites": 6}, "below_conduction_edge_in_hse06_ev": {"mean": 3.56, "standard_deviation": 0.24, "sites": 6}, "above_valence_edge_by_site_in_hse06_ev": [1.96, 1.32, 2.04, 1.62, 1.55, 1.3]}, {"from_charge": "−2", "to_charge": "−3", "above_valence_edge_in_hse06_ev": {"mean": 5.33, "standard_deviation": 0.58, "sites": 6}, "below_conduction_edge_in_hse06_ev": {"mean": -0.13, "standard_deviation": 0.49, "sites": 6}, "above_valence_edge_by_site_in_hse06_ev": [6.02, 4.64, 5.95, 5.48, 4.97, 4.91], "notes_on_hse06": ["At 3 of the 6 sites it lies within the conduction band."]}, {"from_charge": "−3", "to_charge": "−2", "above_valence_edge_in_hse06_ev": {"mean": 1.84, "standard_deviation": 0.2, "sites": 6}, "below_conduction_edge_in_hse06_ev": {"mean": 3.36, "standard_deviation": 0.17, "sites": 6}, "above_valence_edge_by_site_in_hse06_ev": [1.91, 2.11, 1.98, 1.78, 1.74, 1.52]}], "u_by_charge_in_hse06_ev": {"0": {"mean": 0.13, "standard_deviation": 0.36, "sites": 5}, "−1": {"mean": 1.62, "standard_deviation": 0.61, "sites": 6}, "−2": {"mean": 0.06, "standard_deviation": 0.23, "sites": 6}}, "states_in_hse06": [{"charge": "+1", "sites_by_where_its_carriers_lie": {"on or beside the defect": 6}, "sites_where_it_is_the_lowest_of_the_charges_tried_somewhere_in_the_gap": 6, "sites_by_unpaired_electrons": {"0": 6}, "sites_with_a_new_bond_between_anions": {"O–O": 1}, "bonds_of_the_added_Pd": {"O": {"mean_number": 5.7, "mean_length_angstrom": 2.04}}, "formation_energy_in_r2scan_ev": {"mean": 7.6, "standard_deviation": 0.86, "sites": 6}}, {"charge": "0", "sites_by_where_its_carriers_lie": {"on or beside the defect": 6}, "sites_where_it_is_the_lowest_of_the_charges_tried_somewhere_in_the_gap": 3, "sites_by_unpaired_electrons": {"1": 6}, "sites_by_element_with_most_spin": {"Pd": 5, "O": 1}, "spin_on_the_added_Pd_where_the_state_has_unpaired_electrons": {"mean": 0.54, "standard_deviation": 0.07, "sites": 6}, "bonds_of_the_added_Pd": {"O": {"mean_number": 4.7, "mean_length_angstrom": 2.06}}, "formation_energy_in_r2scan_ev": {"mean": 8.54, "standard_deviation": 0.6, "sites": 6}}, {"charge": "−1", "sites_by_where_its_carriers_lie": {"on or beside the defect": 6}, "sites_where_it_is_the_lowest_of_the_charges_tried_somewhere_in_the_gap": 6, "sites_by_unpaired_electrons": {"0": 6}, "bonds_of_the_added_Pd": {"O": {"mean_number": 4.0, "mean_length_angstrom": 2.07}}, "formation_energy_in_r2scan_ev": {"mean": 9.64, "standard_deviation": 0.69, "sites": 6}}, {"charge": "−2", "sites_by_where_its_carriers_lie": {"on or beside the defect": 6}, "sites_where_it_is_the_lowest_of_the_charges_tried_somewhere_in_the_gap": 3, "sites_by_unpaired_electrons": {"1": 6}, "sites_by_element_with_most_spin": {"Pd": 6}, "spin_on_the_added_Pd_where_the_state_has_unpaired_electrons": {"mean": 0.74, "standard_deviation": 0.03, "sites": 6}, "bonds_of_the_added_Pd": {"O": {"mean_number": 3.5, "mean_length_angstrom": 2.24}, "Y": {"mean_number": 0.3, "mean_length_angstrom": 2.98}}, "formation_energy_in_r2scan_ev": {"mean": 12.21, "standard_deviation": 0.78, "sites": 6}}, {"charge": "−3", "sites_by_where_its_carriers_lie": {"on or beside the defect": 6}, "sites_where_it_is_the_lowest_of_the_charges_tried_somewhere_in_the_gap": 6, "sites_by_unpaired_electrons": {"0": 6}, "bonds_of_the_added_Pd": {"O": {"mean_number": 2.0, "mean_length_angstrom": 2.06}, "Y": {"mean_number": 1.3, "mean_length_angstrom": 3.06}}, "formation_energy_in_r2scan_ev": {"mean": 14.71, "standard_deviation": 1.01, "sites": 6}}], "film": {"cells": 6, "atoms_in_a_cell": {"O": 63, "Y": 42}, "atoms_of_all_its_cells_by_number_of_bonds_in_r2scan": {"O": {"3": 35, "4": 296, "5": 45, "6": 2}, "Y": {"5": 39, "6": 160, "7": 53}}, "density_in_r2scan_rvv10_g_per_cm3": 5.09, "static_dielectric_constant_in_r2scan": 17.94, "electronic_dielectric_constant_in_r2scan": 3.91, "gap_in_hse06_ev": 5.2, "gap_in_r2scan_ev": 4.19, "cells_found_to_trap_one_hole_stably_with_nothing_added_in_hse06": "6 of 6", "level_of_that_hole_above_valence_edge_in_hse06_ev": {"mean": 0.88, "standard_deviation": 0.12, "sites": 6}, "cells_found_to_trap_one_electron_stably_with_nothing_added_in_hse06": "6 of 6", "level_of_that_electron_above_valence_edge_in_hse06_ev": {"mean": 4.74, "standard_deviation": 0.13, "sites": 6}}, "run_times": ["a batch of r²SCAN relaxations in our DFT code, 183 runs (105 atoms): 16 to 755 s each on 16 vCPUs (AMD EPYC).", "a batch of r²SCAN single points in our DFT code, 6 runs (105 atoms): 10 to 14 s each on 16 vCPUs (AMD EPYC).", "a batch of HSE06 relaxations in our DFT code, 43 runs (105 atoms): 78 to 2,235 s each on 16 vCPUs (AMD EPYC, Intel Xeon).", "a batch of HSE06 single points in our DFT code, 12 runs (105 atoms): 34 to 2,278 s each on 16 vCPUs (AMD EPYC)."]}